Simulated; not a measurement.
{"formula": "HgZn2In2I6", "space_group": "P-1", "property": "relaxed structure and formation energy", "method": {"name": "r²SCAN+rVV10", "program": "our DFT code"}, "notes": ["The values with spin–orbit coupling rest on a further run, with no atom moved. All the others leave it out. In our tests on six compounds, our DFT code and VASP differed by 0.01 eV per atom on average in the coupling's effect on the formation energy.", "The hull is built from a list of measured and predicted phases of these elements, in the same method. Most of those were relaxed by a learned potential and then loosely by DFT, which in a few left the potential's cell as it was.", "A label such as I1 counts that element's sites, in the structure's order.", "Our list of phases has no other structure of this formula, so none was compared.", "The gap of a halide in r²SCAN+rVV10 is typically 25 to 35% too narrow, by our tests.", "With spin–orbit coupling a gap in r²SCAN+rVV10 is usually too narrow, so it needn't be nearer the real one than the gap without."], "values": {"formation_energy_eV_per_atom": -0.516, "energy_above_hull_meV_per_atom": 41, "cohesive_energy_eV_per_atom": 2.16, "band_gap_eV": 1.97, "gap_is_direct": false, "least_direct_gap_eV": 2.03, "density_g_per_cm3": 5.42, "volume_Å3_per_atom": 36.81, "magnetic_order": "none", "formation_energy_with_spin_orbit_eV_per_atom": -0.495, "band_gap_with_spin_orbit_eV": 1.86, "least_direct_gap_with_spin_orbit_eV": 1.92, "dimensions_of_bonding": 3, "is_polar": false, "nearest_neighbours_Å": {"Zn–I": 2.56, "Hg–In": 3.07}, "neighbours": {"Hg": "2 In at 3.07 Å (180° apart)", "Zn": "4 I (2 at 2.56, 1 at 2.67 and 1 at 2.70 Å) [ZnI₄ tetrahedron, angles 98 to 118°]", "In": "1 Hg at 3.07 Å and 5 I at 3.41 to 3.60 Å [1 more I at 3.73 Å]", "I1": "2 Zn at 2.67 and 2.70 Å (82° apart) and 1 In at 3.52 Å", "I2": "1 Zn at 2.56 Å and 2 In at 3.41 and 3.60 Å", "I3": "1 Zn at 2.56 Å and 2 In at 3.53 and 3.54 Å"}, "shortest_distances_of_other_pairs_Å": {"Zn–Zn": 3.51, "Hg–Zn": 3.83}, "lowest_mixture_of_other_formulas": [{"formula": "ZnI2", "space_group": "I4_1/acd", "share_of_atoms": 0.545, "formation_energy_eV_per_atom": -0.673, "structure_is_from": "the Materials Project"}, {"formula": "InI", "space_group": "Cmcm", "share_of_atoms": 0.364, "formation_energy_eV_per_atom": -0.522, "structure_is_from": "the Materials Project"}, {"formula": "Hg", "share_of_atoms": 0.091}], "energy_above_that_mixture_meV_per_atom": 41}, "structure": {"cell": {"a": 7.012, "b": 7.339, "c": 8.79, "alpha": 104.85, "beta": 92.51, "gamma": 110.58}, "sites": [["Hg", "1a", 0, 0, 0], ["Zn", "2i", 0.1788, 0.6851, 0.6608], ["In", "2i", 0.1652, 0.8375, 0.2433], ["I", "2i", 0.2325, 0.4539, 0.3853], ["I", "2i", 0.3039, 0.604, 0.9036], ["I", "2i", 0.3056, 0.0564, 0.6599]], "relaxed_in": "r²SCAN+rVV10", "before_relaxation": {"source": "a calculated one from the Alexandria database", "space_group": "P-1", "cell": {"a": 7.52, "b": 7.901, "c": 8.883, "alpha": 103.01, "beta": 94.37, "gamma": 112.39}, "sites": [["Hg", "1a", 0, 0, 0], ["Zn", "2i", 0.1705, 0.6769, 0.6641], ["In", "2i", 0.1968, 0.8253, 0.2328], ["I", "2i", 0.2266, 0.473, 0.3933], ["I", "2i", 0.2816, 0.5763, 0.8994], ["I", "2i", 0.3003, 0.0298, 0.6629]]}}, "notes_on_the_results": {"notes": ["DFT reaches this structure both by itself and after a learned potential has taken the relaxation's first steps. No distortion of lower symmetry was looked for, except any that an order of spins or orbitals brings, so the crystal may be unstable against one.", "Through its 4 I, Zn shares edges with 1 Zn and 2 In, and corners with 2 In. Through its 5 I, In shares edges with 2 Zn and 2 In, and corners with 2 Zn. That count leaves out Hg.", "The formation energy is relative to solid Hg, hcp Zn, fcc In and solid I₂.", "No moments survive from a start with parallel spins.", "The band gap is indirect, from the zone-boundary point k = (0.5, 0, 0) to the zone-boundary point k = (0.5, −0.5, 0). The least direct gap lies at the zone-boundary point k = (0.5, −0.5, 0). Here k is in the reciprocal axes of the conventional cell."], "on_the_method": {"known_error": "On compounds with a large volume per atom in our tests, it missed measured formation enthalpies by 0.06 eV per atom and volumes by 1.7% on average. Its competing phases and elements may have used any of our builds. Put on one zero, their energies agreed within 0.13 meV per atom in nine of ten, but about one magnetic run in fifty ended in another state."}}, "run_times": {"relaxation_and_ground_state": ["The learned potential PET-MAD, first guess at the structure, which DFT may not use (11 atoms): 11 s on 4 vCPUs (AMD EPYC).", "Our DFT code, r²SCAN+rVV10 single point, 2 runs (11 atoms, spin-polarised): 11 s (24 k-points) and 14 s (3×3×3 k-mesh) on 16 vCPUs (Intel Xeon).", "Our DFT code, r²SCAN+rVV10 single point (11 atoms, 18 k-points): 11 s on 4 vCPUs (Intel Xeon).", "Our DFT code, r²SCAN+rVV10 relaxation, 4 runs (11 atoms): from 10 s (18 k-points, 4 steps) to 26 s (120 k-points, 2 steps) on 16 vCPUs (Intel Xeon), summing to 72 s.", "Our DFT code, r²SCAN+rVV10 single point with band energies, 2 runs (11 atoms, 24 k-points): 27 s (bands at 59 k-points) and 37 s (bands at 106 k-points) on 16 vCPUs (Intel Xeon).", "Our DFT code, r²SCAN+rVV10 single point with band energies (11 atoms, 24 k-points, bands at 15 k-points): 17 s on 4 vCPUs (Intel Xeon).", "Our DFT code, r²SCAN+rVV10+SOC single point with band energies, 2 runs (11 atoms, 18 k-points): 20 s (bands at 14 k-points) and 25 s (with a search for the band edges over many further k-points) on 16 vCPUs (Intel Xeon).", "Together these used 58 vCPU-minutes."]}}